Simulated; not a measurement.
{"formula": "AuIn6Ge2", "space_group": "P-62m", "property": "Bader charges", "method": {"name": "r²SCAN, with Bader's analysis of the density", "program": "our DFT code", "known_error": "In our tests on over 100 crystals, our DFT code's and VASP's mean charges of an element differed by 0.01 e in the median, and by about 0.3 e at most, in perchlorates, where our DFT code's match a calculation with all the electrons."}, "notes": ["A Bader charge is not an oxidation state: in a salt it's usually smaller, and in an alloy it also counts how the atoms share the space.", "Our own script averages the atoms' charges, and gives any maximum of the density on a bond between two like atoms of a non-metal or metalloid to those atoms.", "Electrons between the atoms, as in an electride, count as an atom's unless the density has a maximum there.", "The values leave out spin–orbit coupling."], "structure": {"cell": {"a": 7.556, "c": 4.29}, "sites": [["Au", "1a", 0, 0, 0], ["In", "3f", 0.3981, 0, 0], ["In", "3g", 0.741, 0, 0.5], ["Ge", "2d", "1/3", "2/3", 0.5]], "relaxed_in": "r²SCAN", "starting_structure": "a calculated one from the Alexandria database"}, "values": {"mean_charges_e": {"Au": -1.08, "In": 0.37, "Ge": -0.58}, "mean_basin_volumes_Å3": {"Au": 25.4, "In": 22.9, "Ge": 24.5}}, "ground_state": {"method": "r²SCAN", "program": "our DFT code", "energy_above_hull_meV_per_atom": 112, "magnetic_order": "none"}, "run_times": {"this_property": ["Our DFT code, r²SCAN single point with Bader charges (9 atoms, 588 k-points): 26 s on 4 vCPUs (Intel Xeon)."]}}